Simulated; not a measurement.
{"formula": "Rb2LiCrI6", "space_group": "C2/m", "property": "effective masses", "method": {"name": "r²SCAN+U+rVV10 without spin–orbit coupling or phonons, as the bare bands' conductivity masses, averaged over each edge's carriers at 300 K", "program": "The DFT code and BoltzTraP2 26.3.1"}, "notes": ["A carrier's mass is the harmonic mean over directions.", "The distance to the next band is the least at one k-point, among the states within 0.1 eV of the edge.", "Spin–orbit coupling on its heavy atoms can change the masses markedly.", "The moments are held in their order, which a real crystal may have lost at 300 K. Another order, even of nearly the same energy, can halve or double a heavy mass.", "These masses can depend strongly on the U, and with the same U two codes differed by a quarter in one of our tests. Real carriers in such a crystal may hop as small polarons, which are left out.", "The remaining notes are on the crystal's structure and ground state.", "In our tests on five chlorides and bromides, the gap in r²SCAN with a U was up to 1.5 eV too narrow.", "With spin–orbit coupling a gap in r²SCAN+U+rVV10 is usually too narrow, so it needn't be nearer the real one than the gap without.", "r²SCAN+U+rVV10 can choose the wrong magnetic order, or give one to a crystal that really has none."], "caution": "Some of these results are doubtful; see the notes after them.", "structure": {"cell": {"a": 13.514, "b": 7.971, "c": 7.006, "beta": 99.36}, "sites": [["Rb", "4i", 0.3338, 0, 0.2641], ["Li", "2a", 0, 0, 0], ["Cr", "2c", 0, 0, 0.5], ["I", "4i", 0.1672, 0, 0.7866], ["I", "8j", 0.0849, 0.2429, 0.2967]], "relaxed_in": "r²SCAN+U+rVV10 (U = 1 eV on Cr)", "starting_structure": "a calculated one, made by putting other elements into a structure from the Materials Project or the Crystallography Open Database and relaxing it with the learned potential PET-OMat"}, "values": {"electron_mass_mₑ": 3.9, "electron_masses_by_direction_mₑ": {"along b": 1.4, "at 12° from [10−1]": 24, "at 24° from [101]": 42}, "electron_density_of_states_mass_mₑ": 5.7, "effective_density_of_conduction_states_at_300_K_per_cm3": 3.4e+20, "distance_to_the_next_conduction_band_of_its_spin_eV": 0.0, "hole_mass_mₑ": 1.1, "hole_masses_by_direction_mₑ": {"along b": 0.71, "at 3° from [10−1]": 0.94, "at 28° from the normal to the ab plane": 3.6}, "hole_density_of_states_mass_mₑ": 1.3, "effective_density_of_valence_states_at_300_K_per_cm3": 3.5e+19, "distance_to_the_next_valence_band_of_its_spin_eV": 0.05}, "ground_state": {"method": "r²SCAN+U+rVV10", "program": "dft", "energy_above_hull_meV_per_atom": 7, "magnetic_order": "antiferromagnetic"}, "notes_on_the_results": {"notes": ["The magnetic cell is twice as large as the crystal's primitive cell. That folds the bands, so the next band can be the same one, brought from another wavevector.", "The remaining notes are on the crystal's structure and ground state.", "The crystal's relaxation began in space group P-3m1 with 10 atoms in the primitive cell, and didn't keep that symmetry.", "The ground state's band edges weren't searched for again with spin–orbit coupling, so its gap with that may be too wide."], "on_the_method": {"known_error": "We have no test on magnets or on bands as narrow as its electrons', whose masses depend strongly on the functional and the U, and whose real carriers often hop as small polarons."}}, "run_times": {"this_property": ["r²SCAN+U+rVV10 single point with band energies, 6 runs (20 atoms, 72 k-points, spin-polarised): from 29 s (bands at 26 k-points) to 5.6 min (bands at 320 k-points) on 16 vCPUs, summing to 14 min.", "BoltzTraP2, band interpolation and Boltzmann transport (20 atoms, 20 bands, 457 irreducible k-points): 17 s on 4 vCPUs (AMD EPYC).", "Together these used 3.7 vCPU-hours."]}}